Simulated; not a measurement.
{"formula": "NiB", "space_group": "Cmcm", "property": "relaxed structure and ground state", "method": {"name": "BLYP", "program": "dft", "in_general": "The crystal is relaxed with density functional theory in a plane-wave PAW code, using BLYP, a GGA functional, with spin. DFT starts from a learned potential's guess (PET-MAD or PET-OMat) where that lies near the starting structure, and from the starting structure too where the guess goes far. A few collinear magnetic orders are tried wherever a moment survives, and the relaxation keeps the starting symmetry unless such an order lowers it. All this is at 0 K, for perfectly ordered crystals, without zero-point energy, spin–orbit coupling, a Hubbard U or long-range dispersion forces."}, "structure": {"cell": {"a": 3.05, "b": 7.386, "c": 3.003}, "sites": [["Ni", "4c", 0, 0.1481, 0.25], ["B", "4c", 0, 0.4365, 0.25]], "relaxed_in": "BLYP", "starting_structure": "a measured one from the Crystallography Open Database", "before_relaxation": {"space_group": "Cmcm", "cell": {"a": 2.925, "b": 7.396, "c": 2.966}, "sites": [["Ni", "4c", 0, 0.146, 0.25], ["B", "4c", 0, 0.44, 0.25]]}}, "values": {"volume_Å3_per_atom": 8.46, "density_g_per_cm3": 6.82, "formation_energy_eV_per_atom": -0.111, "band_gap_eV": 0.0, "magnetic_order": "none"}, "measured": ["Measured at an unlisted temperature: a = 2.925 Å, b = 7.396 Å and c = 2.966 Å (Wyckoff, Crystal Structures, volume 1, 1963; COD 9008947). The relaxed volume is 5.4% larger. In the measured cell, the relaxed fractional coordinates put every atom within 0.03 Å of its measured place."], "notes_on_the_results": {"notes": ["Relaxed NiB: space group Cmcm, 4 atoms in the primitive cell, 8.46 Å³ per atom, 6.82 g/cm³", "Neighbours: Ni has 7 B (1 at 2.13, 2 at 2.18 and 4 at 2.23 Å) and 6 Ni (4 at 2.62 and 2 at 2.65 Å). B has 2 B at 1.77 Å (116° apart) and 7 Ni (1 at 2.13, 2 at 2.18 and 4 at 2.23 Å).", "Formation energy: −0.111 eV per atom, from ferromagnetic fcc Ni (space group Fm-3m) and α-rhombohedral B (space group R-3m).", "Magnetism: no moments. No lower state came from starting with parallel spins.", "Band gap (BLYP): none, so it is a metal. The density of states at the Fermi level, averaged over about 0.1 eV, is 0.35 per eV per atom."]}, "run_times": {"this_calculation": ["BLYP single point, 4 runs (4 atoms): from 8 s (900 k-points, light settings) to 11 s (900 k-points, spin-polarised, light settings) on 4 vCPUs (AMD EPYC), summing to 37 s.", "BLYP relaxation (4 atoms, 1,200 k-points, 7 steps): 21 s on 4 vCPUs (AMD EPYC).", "BLYP relaxation (4 atoms, 6,318 k-points, 7 steps): 8 s on 16 vCPUs (AMD EPYC).", "BLYP single point with band energies (4 atoms, 1,280 k-points, bands at 932 k-points): 7 s on 4 vCPUs (AMD EPYC).", "Together these used 6.5 vCPU-minutes."]}}